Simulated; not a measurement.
{"formula": "Fe2Al", "space_group": "Pnma", "property": "relaxed structure and formation energy", "method": {"name": "r²SCAN", "program": "dft", "known_error": "On magnetic metals in our tests, it missed measured formation enthalpies by 0.08 eV per atom and volumes by 2% on average. Its competing phases and elements may have used one too. Put on one zero, their energies agreed within 0.13 meV per atom in nine of ten, but about one magnetic run in fifty ended in another state."}, "notes": ["A learned potential took the relaxation's first steps, and DFT finished it. No distortion of lower symmetry was looked for, except any that an order of spins or orbitals brings, so the crystal may be unstable against one.", "The hull is built from a list of measured and predicted phases of these elements, in the same method. Most of those were relaxed by a learned potential and then loosely by DFT, which in a few left the potential's cell as it was.", "In our tests the cohesive energies of 22 transition metals missed by 0.4 eV per atom on average, and a compound carries its elements' errors in proportion.", "The states at the Fermi level are averaged over about 0.1 eV.", "A label such as Fe1 counts that element's sites, in the structure's order.", "The formation energy is relative to ferromagnetic bcc Fe and fcc Al.", "r²SCAN puts the magnetic metals Cr, Fe and Co too low in energy beside many of their compounds, so one that has been made can seem unstable, most of all where that element is among its competing phases. In our tests, the formation energies of CoSb, Co₂P, Zr₂Co, HfCo₂, FeGe, FeSi and Cr₃Si lay about 0.1 to 0.2 eV per atom above measured ones, but those of Pt's alloys with Cr or Fe (CrPt₃, FePt, FePt₃ and Fe₃Pt) lay about as far below.", "r²SCAN can give a metal moments that are too large, or that the real one lacks, and can choose the wrong order."], "structure": {"cell": {"a": 5.07, "b": 3.962, "c": 7.414}, "sites": [["Fe", "4c", 0.0516, 0.25, 0.2345], ["Fe", "4c", 0.1643, 0.25, 0.9026], ["Al", "4c", 0.1697, 0.25, 0.5732]], "relaxed_in": "r²SCAN", "before_relaxation": {"source": "a calculated one from the Alexandria database", "space_group": "Pnma", "cell": {"a": 5.022, "b": 3.992, "c": 7.332}, "sites": [["Fe", "4c", 0.0383, 0.25, 0.2342], ["Fe", "4c", 0.164, 0.25, 0.9068], ["Al", "4c", 0.17, 0.25, 0.5739]]}}, "values": {"formation_energy_eV_per_atom": -0.191, "energy_above_hull_meV_per_atom": 36, "cohesive_energy_eV_per_atom": 4.5, "band_gap_eV": 0.0, "states_at_fermi_level_per_eV_per_atom": 0.49, "unenhanced_sommerfeld_coefficient_mJ_per_K2_per_mol_of_atoms": 1.16, "density_g_per_cm3": 6.18, "volume_Å3_per_atom": 12.41, "magnetic_order": "ferromagnetic", "kind_of_order_is_decided_in_this_method": true, "net_moment_μB_per_formula_unit": 4.88, "dimensions_of_bonding": 3, "is_polar": false, "nearest_neighbours_Å": {"Fe–Al": 2.44, "Fe–Fe": 2.48}, "neighbours": {"Fe1": "7 Fe at 2.48 to 2.75 Å and 5 Al (1 at 2.58, 2 at 2.69 and 2 at 2.71 Å)", "Fe2": "5 Al at 2.44 to 2.57 Å and 5 Fe (2 at 2.48, 1 at 2.53 and 2 at 2.75 Å)", "Al": "10 Fe at 2.44 to 2.71 Å and 2 Al at 2.84 Å"}, "lowest_mixture_of_other_formulas": [{"formula": "Fe3Al", "space_group": "R-3m", "share_of_atoms": 0.741, "formation_energy_eV_per_atom": -0.188, "structure_is_from": "our own calculations"}, {"formula": "Fe3Al4", "space_group": "C2/m", "share_of_atoms": 0.259, "formation_energy_eV_per_atom": -0.251, "structure_is_by_analogy": true}], "energy_above_that_mixture_meV_per_atom": 13}, "notes_on_the_results": {"notes": ["The crystal lies 36 meV per atom above another structure of this formula, one from Alexandria in space group P-3m1. That structure has a formation energy of −0.227 eV per atom and 12.3 Å³ per atom, and is listed with 3 atoms in its primitive cell. On its own mesh of k-points, that structure's gap is zero in r²SCAN."]}, "run_times": {"relaxation_and_ground_state": ["The learned potential PET-OMat, first guess at the structure, which DFT may not use (12 atoms): 11 s on 4 vCPUs (AMD EPYC).", "r²SCAN single point, 3 runs (12 atoms): from 13 s (72 k-points, spin-polarised) to 25 s (288 k-points, spin-polarised, light settings) on 4 vCPUs (AMD EPYC), summing to 51 s.", "r²SCAN single point, 19 runs (spin-polarised): from 10 s (12 atoms, 320 k-points, light settings) to 36 s (24 atoms, 320 k-points) on 16 vCPUs, summing to 5.2 min.", "r²SCAN relaxation, 5 runs (spin-polarised): from 21 s (12 atoms, 280 k-points, 8 steps) to 75 s (24 atoms, 144 k-points, 13 steps) on 16 vCPUs (AMD EPYC), summing to 3.5 min.", "r²SCAN single point with band energies (12 atoms, 630 k-points, bands at 264 k-points, spin-polarised): 36 s on 16 vCPUs (Intel Xeon).", "Together these used 2.6 vCPU-hours."]}}